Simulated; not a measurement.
{"formula": "PdCrTe6", "space_group": "P-1", "property": "band gap", "method": {"name": "HSE06, without phonons or spin–orbit coupling", "program": "dft", "known_error": "In our tests HSE06 left no gap in two magnets that are measured to have one of about 1 eV or more."}, "notes": ["The calculation keeps the crystal's symmetry, so it could miss a gap that needs orbitals or charges to order, or atoms to pair.", "The remaining notes are on the crystal's structure and ground state.", "r²SCAN+rVV10 can give a metal moments that are too large, or that the real one lacks, and can choose the wrong order."], "structure": {"cell": {"a": 6.665, "b": 6.517, "c": 6.647, "alpha": 86.51, "beta": 60.38, "gamma": 61.88}, "sites": [["Pd", "1a", 0, 0, 0], ["Cr", "1g", 0, 0.5, 0.5], ["Te", "2i", 0.1408, 0.308, 0.0736], ["Te", "2i", 0.1795, 0.7844, 0.289], ["Te", "2i", 0.5034, 0.2068, 0.4126]], "relaxed_in": "r²SCAN+rVV10", "starting_structure": "a calculated one from the Alexandria database"}, "values": {"band_gap_eV": 0.0}, "ground_state": {"method": "r²SCAN+rVV10", "program": "dft", "energy_above_hull_meV_per_atom": 108, "band_gap_eV": 0.0, "band_gap_with_spin_orbit_eV": 0.0, "magnetic_order": "antiferromagnetic"}, "run_times": {"this_property": ["HSE06 single point with band energies, 2 runs (16 atoms, 32 k-points, bands at 7 k-points, spin-polarised): 1.7 to 2.3 min each on 32 vCPUs (Intel Xeon).", "PBEsol+U single point, 6 runs (16 atoms, 8 k-points, spin-polarised): 13 to 20 s each on 4 vCPUs (Intel Xeon), summing to 1.8 min.", "PBEsol+U search for the lowest filling of the orbitals (16 atoms, 8 k-points, spin-polarised, light settings): 29 s on 4 vCPUs (Intel Xeon).", "Together these used 2.3 vCPU-hours."]}}